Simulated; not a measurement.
{"formula": "CN", "space_group": "Pnnm", "property": "band gap under pressure", "method": {"name": "r²SCAN, from cells of slightly less and more volume with the shape and atoms relaxed, at 0 K", "program": "dft", "known_error": "In our tests of r²SCAN on nine mostly stiff crystals without moments, the gap's dE/d ln V was on average 1.0 eV from the measured one and its dE/dP 7 meV per GPa, though a soft crystal's error per GPa can be many times that."}, "notes": ["The remaining notes are on the crystal's structure and ground state.", "The gap in r²SCAN is typically 20 to 30% too narrow, by our tests."], "caution": "Some of these results are doubtful; see the notes after them.", "structure": {"cell": {"a": 3.933, "b": 5.293, "c": 2.363}, "sites": [["C", "4g", 0.0493, 0.1458, 0], ["N", "4g", 0.2572, 0.6917, 0]], "relaxed_in": "r²SCAN", "starting_structure": "a calculated one from the Materials Cloud three-dimensional crystals database, as copied in the data set Massive Atomic Diversity"}, "values": {"gap_slope_with_pressure_meV_per_GPa": 15.7, "gap_slope_with_log_volume_eV": -5.46, "least_direct_gap_slope_with_log_volume_eV": null, "hydrostatic_bulk_modulus_GPa": 347}, "measured": ["Measured: bulk modulus 365 GPa (single crystal, single-crystal XRD on decompression)."], "ground_state": {"method": "r²SCAN", "program": "dft", "energy_above_hull_meV_per_atom": 405, "band_gap_eV": 4.13, "magnetic_order": "none"}, "notes_on_the_results": {"notes": ["With 2% less and more volume (steps of 0.02 in ln V), and the shape and atoms relaxed, the pressure changes by +7.21 and −6.66 GPa, which is a bulk modulus of 347 GPa. Each 1% of volume changes a by 0.31%, b by 0.49% and c by 0.21%.", "The r²SCAN gap changes by +108 meV when squeezed and by −110 meV when stretched, so dE/d ln V is −5.46 eV and dE/dP is 15.7 meV per GPa.", "The least direct gap changes by +95 meV when squeezed and by −110 meV when stretched. Those make no single slope. The squeezed side alone gives a dE/d ln V of −4.76 eV and the stretched side −5.49, and neither counts as a result."]}, "run_times": {"this_property": ["r²SCAN relaxation in a fixed cell, 6 runs (8 atoms, 770 k-points): from 3 s (1 step) to 6 s (5 steps) on 16 vCPUs (AMD EPYC), summing to 26 s.", "r²SCAN single point with band energies, 3 runs (8 atoms, 168 k-points, bands at 104 k-points): 5 to 6 s each on 4 vCPUs (Intel Xeon), summing to 17 s.", "Together these used 8.1 vCPU-minutes."]}}